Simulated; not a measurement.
{"formula": "BiCm3Ru4O14", "space_group": "C2", "property": "electric field gradients and quadrupole couplings", "method": {"name": "r²SCAN", "program": "dft", "known_error": "In our tests on 74 crystals, none a known magnet or with a U, 83 quadrupole couplings lay typically 10% from the measured ones, but small ones can be far off, and in four salts with nearly degenerate d orbitals Fe's Mössbauer splittings were mostly 1.6 to 3 times too large."}, "notes": ["The gradients are for atoms at rest. Vzz is the tensor's principal value of largest size. A coupling is the size of eQVzz/h, for the isotope's tabulated quadrupole moment Q (Stone, IAEA, INDC(NDS)-0833, 2021, and for Bi arXiv:2503.19488). A site's number counts its element's sites in the structure's order. The gradients are calculated with harder PAW data than usual, which can change the gradients at elements other than Bi by about a tenth.", "Spin–orbit coupling is left out, which can move the gradients at and beside Bi and Cm. In our tests it moved some heavy elements' by next to nothing, and Bi's in Bi₂Se₃ by over half.", "The gradients are those of the magnetic state, whose order, uneven filling of the orbitals or slight distortion can give a site a gradient or an asymmetry that the structure's symmetry forbids. Where it makes a site's atoms differ, the largest is given. An NQR line leaves out the hyperfine field of that order, which would split it.", "The remaining notes are on the crystal's structure and ground state.", "Nearly all the compounds of Cm from which the hull is built are copies of like elements' compounds, so a missing competing phase is likelier than usual.", "The magnetic orders were compared without spin–orbit coupling, which is strong on Ru, and can change which is lowest.", "r²SCAN can choose the wrong magnetic order, or give one to a crystal that really has none."], "caution": "Some of these results are doubtful; see the notes after them.", "structure": {"cell": {"a": 12.625, "b": 7.329, "c": 7.298, "beta": 124.98}, "sites": [["Bi", "2a", 0, 0, 0], ["Cm", "2b", 0, 0.9751, 0.5], ["Cm", "4c", 0.2458, 0.7282, 0.9994], ["Ru", "2a", 0, 0.4816, 0], ["Ru", "2b", 0, 0.4762, 0.5], ["Ru", "4c", 0.2492, 0.7272, 0.497], ["O", "4c", 0.0809, 0.4779, 0.8307], ["O", "4c", 0.1231, 0.2704, 0.1693], ["O", "4c", 0.1253, 0.272, 0.5825], ["O", "4c", 0.1248, 0.6862, 0.5831], ["O", "4c", 0.1256, 0.9828, 0.8745], ["O", "4c", 0.1271, 0.6791, 0.1713], ["O", "4c", 0.1714, 0.9778, 0.4215]], "relaxed_in": "r²SCAN", "starting_structure": "a guess, made by putting other elements into another crystal's structure, with its cell estimated from like compounds, by learned potentials and a fit to DFT's volumes"}, "values": {"sites": {"Bi": {"Vzz_1e21_V_per_m2": 12.0, "asymmetry": 0.83, "Vzz_axis": "at 86° to its shortest bond (to O)", "isotope": "209Bi", "quadrupole_coupling_size_MHz": 123, "highest_NQR_line_MHz": 19.3}, "Cm1": {"Vzz_1e21_V_per_m2": null}, "Cm2": {"Vzz_1e21_V_per_m2": null}, "Ru1": {"Vzz_1e21_V_per_m2": -15.7, "asymmetry": 0.13, "isotope": "101Ru", "quadrupole_coupling_size_MHz": 175, "highest_NQR_line_MHz": 52.3}, "Ru2": {"Vzz_1e21_V_per_m2": -16.1, "asymmetry": 0.08, "isotope": "101Ru", "quadrupole_coupling_size_MHz": 179, "highest_NQR_line_MHz": 53.7}, "Ru3": {"Vzz_1e21_V_per_m2": -15.7, "asymmetry": 0.17, "isotope": "101Ru", "quadrupole_coupling_size_MHz": 174, "highest_NQR_line_MHz": 52.0}, "O1": {"Vzz_1e21_V_per_m2": 5.83, "asymmetry": 0.22, "isotope": "17O", "quadrupole_coupling_size_MHz": 3.61, "highest_NQR_line_MHz": 1.07}, "O2": {"Vzz_1e21_V_per_m2": -5.27, "asymmetry": 0.79, "isotope": "17O", "quadrupole_coupling_size_MHz": 3.26, "highest_NQR_line_MHz": 0.893}, "O3": {"Vzz_1e21_V_per_m2": 6.05, "asymmetry": 0.18, "isotope": "17O", "quadrupole_coupling_size_MHz": 3.75, "highest_NQR_line_MHz": 1.12}, "O4": {"Vzz_1e21_V_per_m2": 6.06, "asymmetry": 0.52, "isotope": "17O", "quadrupole_coupling_size_MHz": 3.75, "highest_NQR_line_MHz": 1.07}, "O5": {"Vzz_1e21_V_per_m2": 2.83, "asymmetry": 0.1, "isotope": "17O", "quadrupole_coupling_size_MHz": 1.75, "highest_NQR_line_MHz": 0.524}, "O6": {"Vzz_1e21_V_per_m2": 5.77, "asymmetry": 0.39, "isotope": "17O", "quadrupole_coupling_size_MHz": 3.57, "highest_NQR_line_MHz": 1.04}, "O7": {"Vzz_1e21_V_per_m2": 5.34, "asymmetry": 0.61, "isotope": "17O", "quadrupole_coupling_size_MHz": 3.31, "highest_NQR_line_MHz": 0.934}}}, "ground_state": {"method": "r²SCAN", "program": "dft", "energy_above_hull_meV_per_atom": 10, "magnetic_order": "antiferromagnetic"}, "notes_on_the_results": {"notes": ["In 10²¹ V/m², Vzz comes out as −50.7 (asymmetry 0.14) at Cm1 and −50.4 (asymmetry 0.10) at Cm2. That isn't given as a value, since the f shell may be partly filled, and this calculation can't be relied on for which of its orbitals are filled.", "By Löwdin's projections, Bi's p orbital along the axis of Vzz holds 0.52 electrons, and the two across it 0.52 each on average. These counts move charge from anions to cations, so they compare only between sites with like neighbours, and to about 0.03 electron. In our tests an imbalance of under 0.2 electron followed the gradient poorly.", "Where the asymmetry is near 1, Vzz's sign and axis say little.", "The remaining notes are on the crystal's structure and ground state.", "The crystal's relaxation began in space group R-3m with 22 atoms in the primitive cell, and didn't keep that symmetry.", "The ground state's band edges weren't searched for again with spin–orbit coupling, so its gap with that may be too wide.", "Without a U, the gap in r²SCAN of a compound with moments on an open d shell can be several times too narrow."]}, "run_times": {"this_property": ["r²SCAN single point with electric field gradients (44 atoms, 216 k-points, spin-polarised, 800 eV cutoff): 14 min on 32 vCPUs (Intel Xeon).", "r²SCAN single point (44 atoms, 216 k-points, spin-polarised): 11 min on 16 vCPUs (Intel Xeon).", "Together these used 11 vCPU-hours."]}}